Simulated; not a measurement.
{"formula": "C18H32CuN2O8P2", "space_group": "P-1", "property": "refractive index and optical absorption", "method": {"name": "r²SCAN+rVV10 by independent particles, moved to HSE06's gap, without excitons, local fields, phonons or spin–orbit coupling", "program": "dft", "known_error": "We have no test on magnets, and in our tests on 54 other crystals with direct gaps over 1.2 eV, it missed the refractive index measured below the gap by 3% on average."}, "notes": ["The onsets share the error of HSE06's gap. In our tests on nine magnetic oxides of copper, HSE06's gap was always wider than the measured one, by 1.4 eV on average.", "Coordinates of k are in the reciprocal axes of the conventional cell.", "The remaining notes are on the crystal's structure and ground state.", "r²SCAN binds monovalent Cu in oxides too weakly against divalent Cu and the metal, by about 0.1 eV for each Cu atom in our test against measurement. So it makes Cu₂O unstable against CuO and Cu, though the real one is stable.", "Without a U, the gap in r²SCAN+rVV10 of a compound with moments on an open d shell can be several times too narrow.", "r²SCAN+rVV10 can choose the wrong magnetic order, or give one to a crystal that really has none."], "caution": "Some of these results are doubtful; see the notes after them.", "structure": {"cell": {"a": 6.625, "b": 9.015, "c": 9.696, "alpha": 79.07, "beta": 83.19, "gamma": 74.16}, "sites": [["N", "2i", 0.1881, 0.9877, 0.8234], ["H", "2i", 0.0251, 0.0739, 0.2769], ["H", "2i", 0.017, 0.493, 0.8003], ["H", "2i", 0.0305, 0.4927, 0.6172], ["H", "2i", 0.0076, 0.2834, 0.0528], ["H", "2i", 0.0858, 0.3136, 0.7353], ["H", "2i", 0.1809, 0.9335, 0.4931], ["H", "2i", 0.1759, 0.7538, 0.3913], ["H", "2i", 0.2472, 0.2473, 0.0105], ["H", "2i", 0.2713, 0.5676, 0.493], ["H", "2i", 0.3324, 0.3303, 0.3896], ["H", "2i", 0.3559, 0.3347, 0.2056], ["H", "2i", 0.3506, 0.9465, 0.3065], ["H", "2i", 0.3597, 0.4612, 0.9375], ["H", "2i", 0.4247, 0.0429, 0.9078], ["H", "2i", 0.448, 0.6568, 0.3787], ["H", "2i", 0.452, 0.6148, 0.7128], ["Cu", "1a", 0, 0, 0], ["C", "2i", 0.0144, 0.5669, 0.2795], ["C", "2i", 0.1237, 0.9571, 0.7086], ["C", "2i", 0.248, 0.5632, 0.273], ["C", "2i", 0.2414, 0.9611, 0.581], ["C", "2i", 0.2889, 0.6404, 0.3908], ["C", "2i", 0.3803, 0.3935, 0.2885], ["C", "2i", 0.3753, 0.0196, 0.8137], ["C", "2i", 0.4358, 0.9973, 0.5678], ["C", "2i", 0.4981, 0.9744, 0.3103], ["P", "2i", 0.315, 0.6735, 0.1038], ["O", "2i", 0.1403, 0.2024, 0.0669], ["O", "2i", 0.2231, 0.8466, 0.1079], ["O", "2i", 0.2473, 0.6123, 0.9861], ["O", "2i", 0.4367, 0.3554, 0.9074]], "relaxed_in": "r²SCAN+rVV10", "starting_structure": "a measured one from the Crystallography Open Database"}, "values": {"refractive_index_at_long_wavelengths": 1.64, "electronic_permittivity": 2.7, "refractive_index_at_589_nm": 1.67, "refractive_index_at_589_nm_by_polarisation": {"at 30° from b": 1.55, "at 30° from a": 1.68, "at 35° from c": 1.76}, "birefringence_at_long_wavelengths": 0.187, "birefringence_at_589_nm": 0.209, "abbe_number": 38, "onset_of_direct_absorption_at_1_per_μm_eV": 4.84, "onset_above_band_gap_eV": 1.14, "onset_of_direct_absorption_at_10_per_μm_eV": 5.22, "direct_absorption_at_589_nm_per_μm": 0, "efficiency_of_an_ideal_solar_cell_0.5_μm_thick_by_direct_absorption_percent": 0.0}, "ground_state": {"method": "r²SCAN+rVV10", "program": "dft", "energy_above_hull_meV_per_atom": 127, "magnetic_order": "ferromagnetic", "kind_of_order_is_decided_in_this_method": false}, "notes_on_the_results": {"notes": ["Every transition is moved up by 1.89 eV, which makes the least direct gap 3.75 eV, as in HSE06. The band gap in HSE06 is 3.70 eV, and without phonons nothing is absorbed between the two.", "The transition across r²SCAN+rVV10's least direct gap, at a point near k = (0.19, 0.58, 0.29), is forbidden or nearly so: its Kane energy 2|p|²/m is under 0.01 eV. The first transition at that point whose mean Kane energy is 1 eV or more lies 1.78 eV higher.", "Direct absorption that is under 1 per μm, but can still matter in a thick piece, begins at the least direct gap of 3.75 eV.", "Some polarisation reaches 1 per μm at 4.12 eV, and each has done so by 4.96 eV. But they don't all reach it at once until 5.37 eV.", "Up to 11 eV, the mean ε₂, smoothed, has peaks of 2.5 at 5.9 eV, 1.3 at 7.1 eV, 2.0 at 7.8 eV and 0.76 at 8.9 eV.", "The shift exceeds the gap that it corrects, so the strength of the absorption near the edge is uncertain. Where that absorption is strong, the index is uncertain too, even at long wavelengths. In a magnet one shift for all transitions is crude, and those within an ion's own shell, which colour many such crystals, are missing. Local fields would lower the index and the absorption most for light polarised perpendicular to its chains.", "The remaining notes are on the crystal's structure and ground state.", "Its volume ends 5% smaller than in the measured structure from which it began. The calculation leaves out thermal and zero-point expansion.", "The magnetic order is undecided, since the lowest states are too close to rank with confidence."]}, "run_times": {"this_property": ["HSE06 single point with band energies (63 atoms, 18 k-points, bands at 8 k-points, spin-polarised): 77 s on 32 vCPUs (AMD EPYC).", "r²SCAN+rVV10 single point with independent-particle optics, 2 runs (63 atoms, 80 k-points, spin-polarised): 2.1 min (1 k-point for the optics, 80 empty bands) and 44 min (141 empty bands) on 16 vCPUs (AMD EPYC).", "Together these used 13 vCPU-hours."]}}